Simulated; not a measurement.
{"formula": "K5BrCl4", "space_group": "R-3m", "property": "effective masses", "method": {"name": "r²SCAN+rVV10 without spin–orbit coupling or phonons, as the bare bands' conductivity masses, averaged over each edge's carriers at 300 K", "program": "The DFT code and BoltzTraP2 26.3.1", "known_error": "We have no test on bands as narrow as its holes', whose masses depend strongly on the functional, and whose real carriers often hop as small polarons, while in our tests the electrons' masses of 12 semiconductors were 8% off HSE06's."}, "notes": ["A carrier's mass is the harmonic mean over directions.", "The distance to the next band is the least at one k-point, among the states within 0.1 eV of the edge.", "Spin–orbit coupling splits a degenerate valence top, and can make the holes' density-of-states mass lighter.", "Values are capped at 50 mₑ. A heavier mass is only rough, and the interpolation's noise can make it far too light.", "The remaining notes are on the crystal's structure and ground state.", "The gap of a halide in r²SCAN+rVV10 is typically 25 to 35% too narrow, by our tests."], "values": {"electron_mass_mₑ": 0.44, "electron_masses_by_direction_mₑ": {"in the ab plane": 0.44, "along c": 0.43}, "electron_density_of_states_mass_mₑ": 0.43, "effective_density_of_conduction_states_at_300_K_per_cm3": 7.1e+18, "conduction_bottom_at": "Γ", "distance_to_the_next_conduction_band_eV": 0.44, "hole_mass_mₑ": 4.3, "hole_masses_by_direction_mₑ": {"in the ab plane": 2.9, "along c": "over 50"}, "hole_density_of_states_mass_mₑ": 5.5, "effective_density_of_valence_states_at_300_K_per_cm3": 3.3e+20, "valence_top_at": "Γ", "distance_to_the_next_valence_band_eV": 0.0}, "structure": {"cell": {"a": 4.45, "c": 54.54}, "sites": [["K", "3a", 0, 0, 0], ["K", "6c", 0, 0, 0.2027], ["K", "6c", 0, 0, 0.3986], ["Br", "3b", 0, 0, 0.5], ["Cl", "6c", 0, 0, 0.098], ["Cl", "6c", 0, 0, 0.3007]], "relaxed_in": "r²SCAN+rVV10", "starting_structure": "a calculated one from the Materials Project"}, "ground_state": {"method": "r²SCAN+rVV10", "program": "dft", "energy_above_hull_meV_per_atom": 2, "magnetic_order": "none"}, "notes_on_the_results": {"notes": ["Holes, whose edge lies at Γ: 2.85 mₑ in the ab plane and 34000 along c, with a harmonic mean of 4.28. Their density-of-states mass, with all bands and valleys, is 5.53 mₑ. Two bands meet at the edge, to within 5 meV."]}, "run_times": {"this_property": ["r²SCAN+rVV10 single point with band energies, 2 runs (10 atoms, 25 k-points): 10 s (bands at 25 k-points) and 13 s (bands at 24 k-points) on 4 vCPUs (Intel Xeon).", "r²SCAN+rVV10 single point with band energies, 4 runs (10 atoms, 25 k-points): from 7 s (bands at 103 k-points) to 11 s (bands at 320 k-points) on 16 vCPUs, summing to 37 s.", "BoltzTraP2, band interpolation and Boltzmann transport (10 atoms, 5 bands, 198 irreducible k-points): 8 s on 4 vCPUs (Intel Xeon).", "Together these used 12 vCPU-minutes."]}}